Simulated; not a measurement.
{"formula": "Ba2Zn4InAl3", "space_group": "P-4m2", "property": "optical response and colour of a metal", "method": {"name": "r²SCAN", "program": "dft", "known_error": "In our tests on 21 metals, its reflectance near 633 nm missed the measured one by 4 percentage points in the median, but by 19 to 28 in copper, TiN and AuAl₂, and in an earlier test by 38 in VN."}, "notes": ["The spectrum is that of independent particles, without local fields or spin–orbit coupling. The free electrons' damping isn't calculated, but taken as 0.1 eV. The transitions between bands are smeared by 0.1 eV, and their lifetimes, which would smooth peaks and dips, are left out.", "A reflectance is a flat surface's at normal incidence, and the colour is that of its mirror reflection in daylight. They and ε are means over polarisations. The film is free-standing and has that mean ε, and the sunlight is AM1.5G. The sphere is far smaller than the wavelength, and a value for a range is a mean over photon energy. The dip is the lowest clear local minimum from 390 to 750 nm, and its place is only rough.", "The lowest plasmon is taken as the first energy at which ε₁ rises through zero with an ε₂ under 2, or under 5 if that zero is sharp. The strongest peak of energy loss can lie far higher. Over 8 eV ε₁ often grazes zero, so the plasmon can be many eV wide, and another zero could have counted. Its energy hasn't been tested against measurement."], "structure": {"cell": {"a": 4.554, "c": 11.197}, "sites": [["Ba", "2g", 0, 0.5, 0.242], ["Zn", "1a", 0, 0, 0], ["Zn", "1b", 0.5, 0.5, 0], ["Zn", "2g", 0, 0.5, 0.6402], ["In", "1c", 0.5, 0.5, 0.5], ["Al", "1d", 0, 0, 0.5], ["Al", "2g", 0, 0.5, 0.88]], "relaxed_in": "r²SCAN", "starting_structure": "a calculated one from the Alexandria database"}, "values": {"unscreened_plasma_energy_of_free_electrons_eV": 5.32, "least_unscreened_plasma_energy_over_polarisations_eV": 4.8, "polarisation_of_plasmon_and_onset": "across c", "lowest_plasmon_eV": 11.08, "interband_onset_eV": null, "reflectance_percent": {"450 nm": 56, "550 nm": 54, "633 nm": 55, "650 nm": 54}, "permittivity_at_633_nm": {"ε1": -2.5, "ε2": 20}, "dip_in_reflectance": {"wavelength_nm": 710, "reflectance_percent": 52}, "interband_ε2": {"0.5 eV": 32, "0.75 eV": 25, "1 eV": 18, "1.25 eV": 21, "1.5 eV": 16, "2 eV": 19, "3 eV": 14, "5 eV": 4.5}, "plasmonic_quality_−ε1/ε2_at_633_nm": 0.13, "colour_CIELAB": {"L*": 79, "a*": 2, "b*": -1, "C*": 2}, "sunlight_absorbed_by_an_opaque_piece_percent": 39, "daylight_through_a_10_nm_film_percent": 25, "width_of_hyperbolic_range_eV": 0.0, "absorption_of_a_small_sphere_in_water_um2_per_um3": {"400 to 700 nm": 15, "700 to 1350 nm": 7.4}, "mean_interband_ε2_from_800_to_2500_nm": 21}, "ground_state": {"method": "r²SCAN", "program": "dft", "energy_above_hull_meV_per_atom": 52, "magnetic_order": "none"}, "notes_on_the_results": {"notes": ["The free electrons' plasma energy is 5.32 eV (5.6 across c and 4.8 along c). The plasmon is given for light polarised across c, where the crystal conducts best. That polarisation's ε₁ first rises through zero at 1.58 eV, but with an ε₂ of 20 that is too damped to count as a plasmon. The lowest zero that is sharp, or has little loss, is the plasmon at 11.08 eV.", "For light polarised across c, the ε₂ of the transitions between bands is already over 1 at 0.3 eV, the lowest energy that is looked at, so no onset is given. A clear window, in which it stays under 1 just above the plasmon, is looked for only where the plasmon lies under 5 eV.", "At 633 nm, by axis, ε is −5.5 + 24i across c and 3.4 + 12i along c. Depending on the polarisation, it reflects 61% across c and 42% along c, a contrast of 19 points.", "The absorption of a small sphere of it in water has no strong, clear peak between 0.5 and 5 eV, but rises to 117 μm² per μm³ by 5 eV. The sphere's plasmon needs ε₁ near −3.5 and a small ε₂.", "From 1.77 eV to 2.82 eV, ε₁ is negative for one polarisation and positive for another, and that is the widest of several such stretches. But to count as hyperbolic it has to be larger in size than ε₂ in both, and no such range is 0.05 eV wide. Within that stretch it comes nearest at 2.00 eV, where ε is −6.1 + 23i across c and 3.4 + 13i along c."]}, "run_times": {"this_property": ["r²SCAN single point with independent-particle optics (10 atoms, 256 k-points, 128-point k-mesh for the optics, 123 bands, k·p interpolation between the k-points): 1.8 min on 4 vCPUs (AMD EPYC)."]}}